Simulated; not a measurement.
{"formula": "Rb2SrCr2O8", "space_group": "R-3m", "property": "elastic stiffness", "method": {"name": "r²SCAN, from the stresses under strains of about 1% with the atoms relaxed, at 0 K", "program": "dft", "known_error": "In our tests of r²SCAN on semiconductors and insulators without moments, the bulk modulus was typically 6% from the measured one (167 crystals), and the shear modulus 4%, mostly too high (57)."}, "notes": ["The constants are the independent ones, in Voigt's notation, with x along a and y in the plane of a and b.", "The first three moduli are a polycrystal's, as Hill's means of Reuss's and Voigt's bounds, and they give the sound speeds and the Debye temperature. The hydrostatic bulk modulus is a single crystal's, in the limit of zero pressure. The minimum conductivity is Cahill's estimate of what vibrations alone would carry in the same solid fully disordered, at high temperature, and isn't the crystal's.", "An elastically stable crystal can still have unstable vibrations.", "The remaining notes are on the crystal's structure and ground state.", "In a chromate or an alkali metal's vanadate, the gap in r²SCAN can be too wide, as four were by 15 to 23% in our tests."], "values": {"bulk_modulus_GPa": 42.6, "shear_modulus_GPa": 17.4, "young_modulus_GPa": 45.9, "poisson_ratio": 0.32, "elastically_stable": true, "elastic_constants_GPa": {"C11": 60.9, "C12": 36.2, "C13": 27.5, "C33": 80.6, "C44": 20.6, "C14": 0.2}, "density_g_per_cm3": 3.93, "hydrostatic_bulk_modulus_GPa": 42.5, "bulk_modulus_bounds_GPa": [42.5, 42.8], "shear_modulus_bounds_GPa": [16.7, 18.1], "universal_anisotropy_index": 0.43, "bulk_over_shear_modulus": 2.45, "young_moduli_along_x_y_z_GPa": [37.6, 37.6, 65.0], "linear_compressibilities_along_x_y_z_per_TPa": [8.41, 8.41, 6.67], "longitudinal_sound_speed_km_per_s": 4.09, "transverse_sound_speed_km_per_s": 2.1, "mean_sound_speed_km_per_s": 2.36, "debye_temperature_K": 279, "minimum_lattice_thermal_conductivity_W_per_m_K": 0.73}, "structure": {"cell": {"a": 5.718, "c": 21.949}, "sites": [["Rb", "6c", 0, 0, 0.1984], ["Sr", "3a", 0, 0, 0], ["Cr", "6c", 0, 0, 0.3974], ["O", "6c", 0, 0, 0.3235], ["O", "18h", 0.1572, 0.8428, 0.5782]], "relaxed_in": "r²SCAN", "starting_structure": "a calculated one from the Materials Cloud three-dimensional crystals database, as copied in the data set Massive Atomic Diversity"}, "ground_state": {"method": "r²SCAN", "program": "dft", "energy_above_hull_meV_per_atom": 0, "magnetic_order": "none"}, "run_times": {"this_property": ["r²SCAN relaxation in a fixed cell for the elastic constants, 4 runs (13 atoms, 108 k-points): from 11 s (5 steps) to 14 s (6 steps) on 16 vCPUs (AMD EPYC), summing to 51 s.", "r²SCAN relaxation in a fixed cell for the elastic constants (13 atoms, 108 k-points, 3 steps): 12 s on 4 vCPUs (AMD EPYC).", "Together these used 14 vCPU-minutes."]}}